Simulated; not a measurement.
{"formula": "Ti4Mn3Co", "space_group": "Pmmm", "property": "plasma frequency and Fermi velocity", "method": {"name": "r²SCAN", "program": "The DFT code and BoltzTraP2 26.3.1", "known_error": "In our tests on 28 metals, its plasma frequencies missed the measured ones by 13% in the median and were mostly too high, most of all in the magnets Fe and FeSn, at 1.7 and 2.6 times the measured."}, "notes": ["BoltzTraP2 interpolated the bands from 322 irreducible k-points. The sums over the Fermi surface are at 300 K, without spin–orbit coupling. The plasma frequency is Drude's, unscreened. All electrons are taken to have one mean free path λ, which isn't calculated. Correlations that make electrons heavier are left out.", "These are the figures of the magnetic order that is given, and can change much with that order.", "The remaining notes are on the crystal's structure and ground state.", "r²SCAN puts the magnetic metals Cr, Fe and Co too low in energy beside many of their compounds, so one that has been made can seem unstable, most of all where that element is among its competing phases.", "r²SCAN can give a metal moments that are too large, or that the real one lacks, and can choose the wrong order."], "values": {"plasma_frequency_eV": 4.59, "rms_fermi_velocity_1e5_m_per_s": 3.76, "resistivity_times_mean_free_path_1e-16_ohm_m2": 9.42, "lowest_plasma_frequency_eV": 4.07, "highest_plasma_frequency_eV": 4.85, "resistivity_times_mean_free_path_along_best_axis_1e-16_ohm_m2": 7.9, "resistivity_times_mean_free_path_along_worst_axis_1e-16_ohm_m2": 12.8, "spin_polarisation_of_current_percent": -6}, "structure": {"cell": {"a": 3.005, "b": 4.265, "c": 8.561}, "sites": [["Ti", "1a", 0, 0, 0], ["Ti", "1c", 0, 0, 0.5], ["Ti", "2r", 0, 0.5, 0.255], ["Mn", "1f", 0.5, 0.5, 0], ["Mn", "2s", 0.5, 0, 0.247], ["Co", "1h", 0.5, 0.5, 0.5]], "relaxed_in": "r²SCAN", "starting_structure": "a calculated one from the Alexandria database"}, "ground_state": {"method": "r²SCAN", "program": "dft", "energy_above_hull_meV_per_atom": 16, "magnetic_order": "ferrimagnetic"}, "notes_on_the_results": {"notes": ["The plasma frequency is 4.85 eV along a, 4.79 along b and 4.07 along c, with a root mean square of 4.59.", "The resistivity times λ is 7.90 × 10⁻¹⁶ Ω m² along a, 8.78 along b and 12.8 along c, with a harmonic mean of 9.42.", "The mean plasma frequency is 3.14 eV for the majority spin and 3.34 eV for the minority spin, which add in squares. In these sums the two spins have 0.28 and 0.50 states per eV and atom, with root-mean-square velocities of 4.29 and 3.42 × 10⁵ m/s. With one relaxation time, the current's spin polarisation is 6%, in favour of the minority spin."]}, "run_times": {"this_property": ["r²SCAN single point with band energies, 3 runs (8 atoms, 800 k-points, spin-polarised): from 18 s (bands at 130 k-points) to 23 s (bands at 322 k-points) on 16 vCPUs (AMD EPYC), summing to 63 s.", "BoltzTraP2, band interpolation and Boltzmann transport, 2 runs (8 atoms): 9 s (18 bands, 130 irreducible k-points) and 11 s (19 bands, 322 irreducible k-points) on 4 vCPUs (AMD EPYC).", "Together these used 18 vCPU-minutes."]}}